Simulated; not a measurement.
{"formula": "Sc3AlN", "space_group": "Cmmm", "property": "plasma frequency and Fermi velocity", "method": {"name": "r²SCAN", "program": "The DFT code and BoltzTraP2 26.3.1", "known_error": "In our tests on 28 metals, its plasma frequencies missed the measured ones by 13% in the median and were mostly too high, most of all in the magnets Fe and FeSn, at 1.7 and 2.6 times the measured."}, "notes": ["BoltzTraP2 interpolated the bands from 218 irreducible k-points. The sums over the Fermi surface are at 300 K, without spin–orbit coupling. The plasma frequency is Drude's, unscreened. All electrons are taken to have one mean free path λ, which isn't calculated. Correlations that make electrons heavier are left out."], "values": {"plasma_frequency_eV": 2.22, "rms_fermi_velocity_1e5_m_per_s": 2.51, "resistivity_times_mean_free_path_1e-16_ohm_m2": 26.2, "lowest_plasma_frequency_eV": 1.54, "highest_plasma_frequency_eV": 2.71, "resistivity_times_mean_free_path_along_best_axis_1e-16_ohm_m2": 17.2, "resistivity_times_mean_free_path_along_worst_axis_1e-16_ohm_m2": 51.8}, "structure": {"cell": {"a": 6.243, "b": 12.619, "c": 4.387}, "sites": [["Sc", "4e", 0.25, 0.25, 0], ["Sc", "4g", 0.2404, 0, 0], ["Sc", "4j", 0, 0.134, 0.5], ["Al", "4j", 0, 0.3805, 0.5], ["N", "4i", 0, 0.1295, 0]], "relaxed_in": "r²SCAN", "starting_structure": "a calculated one from the Alexandria database"}, "ground_state": {"method": "r²SCAN", "program": "dft", "energy_above_hull_meV_per_atom": 84, "magnetic_order": "none"}, "notes_on_the_results": {"notes": ["The plasma frequency is 2.71 eV along c, 2.23 along b and 1.54 along a, with a root mean square of 2.22. On their own k-mesh, these sums have 0.52 states per eV and atom at the Fermi level.", "The resistivity times λ is 17.2 × 10⁻¹⁶ Ω m² along c, 27.1 along b and 51.8 along a, with a harmonic mean of 26.2.", "The remaining notes are on the crystal's structure and ground state.", "The crystal lies 84 meV per atom above another structure of this formula, one built by analogy with a form of Lu₃AlN, in space group Pm-3m."]}, "run_times": {"this_property": ["r²SCAN single point with band energies, 3 runs (10 atoms, 280 k-points): from 7 s (bands at 83 k-points) to 14 s (bands at 320 k-points) on 16 vCPUs (AMD EPYC), summing to 29 s.", "BoltzTraP2, band interpolation and Boltzmann transport, 2 runs (10 atoms, 5 bands): 3 s (83 irreducible k-points) and 3 s (218 irreducible k-points) on 4 vCPUs (AMD EPYC).", "Together these used 8.1 vCPU-minutes."]}}